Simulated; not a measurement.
{"formula": "TiPdSi", "space_group": "Pnma", "property": "electric field gradients and quadrupole couplings", "method": {"name": "r²SCAN", "program": "dft", "known_error": "In our tests on 74 crystals, 83 quadrupole couplings of various elements lay typically 10% from the measured ones, and within 25% four times in five, though small ones can be far off."}, "notes": ["The gradients are for atoms at rest. Vzz is the tensor's principal value of largest size. A coupling is the size of eQVzz/h, for the isotope's tabulated quadrupole moment Q (Stone, IAEA, INDC(NDS)-0833, 2021)."], "caution": "Some of these results are doubtful; see the notes after them.", "structure": {"cell": {"a": 6.336, "b": 3.767, "c": 7.388}, "sites": [["Ti", "4c", 0.0293, 0.25, 0.1764], ["Pd", "4c", 0.1453, 0.25, 0.5623], ["Si", "4c", 0.2549, 0.25, 0.8741]], "relaxed_in": "r²SCAN", "starting_structure": "a calculated one from the Materials Project"}, "values": {"sites": {"Ti": {"Vzz_1e21_V_per_m2": -1.51, "asymmetry": 0.22, "Vzz_axis": "towards a neighbouring Pd", "isotope": "49Ti", "quadrupole_coupling_size_MHz": 9.0, "highest_NQR_line_MHz": 1.92}, "Pd": {"Vzz_1e21_V_per_m2": null}, "Si": {"Vzz_1e21_V_per_m2": 1.0, "asymmetry": 0.86}}}, "ground_state": {"method": "r²SCAN", "program": "dft", "energy_above_hull_meV_per_atom": 0, "magnetic_order": "none"}, "notes_on_the_results": {"notes": ["In 10²¹ V/m², Vzz comes out as −1.25 (asymmetry 0.04) at Pd. That isn't given as a value, since it's what is left of large parts that cancel, on which our codes have disagreed.", "At Si, a coarser mesh of k-points may change the gradient by up to a quarter, or by 0.04 × 10²¹ V/m² where it is small.", "Where the asymmetry is near 1, Vzz's sign and axis say little."]}, "run_times": {"this_property": ["r²SCAN single point with electric field gradients (12 atoms, 1,008 k-points): 15 s on 16 vCPUs (AMD EPYC).", "r²SCAN single point with electric field gradients (12 atoms, 500 k-points): 14 s on 4 vCPUs (AMD EPYC).", "Together these used 4.9 vCPU-minutes."]}}